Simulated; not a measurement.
{"title": "On LaF₃(0001), one La atom takes 1 PEt₃", "sort": "ligand addition", "process": "A model of a step in thermal atomic layer etching. Materials and reagents are varied systematically, so this pair needn't be a known or workable etch.", "surface": "LaF₃(0001). The reacting atom is one of the top La atoms, chosen for its low coordination. It starts with 9 F as neighbours, of which no F is terminal.", "notation": "Each energy is that of its equation's right side less the left, so it's negative where energy is released. What isn't in square brackets is a gas. PEt₃ is triethylphosphine.", "series": [{"series": "On fluorides and fluorinated surfaces, a metal atom takes 1 PEt₃", "what_changes": "the surface", "here": "LaF₃(0001)"}, {"series": "On LaF₃(0001), one La atom takes 1 of a neutral base", "what_changes": "the ligand", "here": "PEt₃"}, {"series": "On LaF₃(0001), one La atom takes one PEt₃ after another", "what_changes": "their number", "here": 1}], "method": {"slab": "The slab was cut from the crystal, at r²SCAN+rVV10's lattice, as a stoichiometric and nonpolar one whose ending the learned potential PET-MAD chose. Both its sides were relaxed in r²SCAN+rVV10 before its lowest atoms were held. For this record DFT relaxed all but the 24 held atoms of the slab's 108 (La₂₇F₈₁), in a periodic cell of 12.39 by 12.39 Å at 60° (1.33 nm²) that is 30 Å high.", "dft": "Plane-wave PAW DFT in our DFT code, with a cutoff of 570 eV (around which the plane waves fade out), the Γ point alone, Gaussian smearing of 0.02 eV and a dipole correction. Each gas is one molecule in a box, at the same cutoff. Structures were converged on r²SCAN+rVV10's own forces, to 0.03 eV/Å unless a doubt says otherwise, by our optimiser, in which a learned potential only chooses the next point. Each energy is then a single point with a search for lower electronic states, magnetic ones included. The values in HSE06-D3(BJ), rev-vdW-DF2, RPBE and ωB97M-V are such single points on r²SCAN+rVV10's structures, and not those methods' own minima or saddles. RPBE has no dispersion term, so can put a state that dispersion binds, as it does a large adsorbed molecule, far too high.", "search": "Each changed surface was searched with the potential PET-MAD-S 1.6, learned from r²SCAN without spin, with D3(BJ) added, in 240 to 480 relaxations from random starts, short hot dynamics, ligands placed anew and hops of anions. Only forms in which every ligand is whole and bonded to the reacting atom, and no other metal atom has moved by over 1.6 Å, were counted. Those counts include a deeper search, from new starts and with more moves of anions, for the surface without its La atom and 3 F. The vacancy was also searched without the limit on moves, which gained 0.1 eV at most. Molecules' shapes and spins were searched with the learned potential OrbMol-v2. DFT relaxed the lowest one or few of each, and its own lowest is given. A lower form may exist.", "crystal": "The bulk crystal is LaF₃ in the space group P-3c1, relaxed in r²SCAN+rVV10, with a 4×4×3 mesh of k-points."}, "known_errors": ["This sort of step hasn't been checked against measurements on surfaces.", "A search with twice the effort and another seed led DFT to a form of one of the changed surfaces over 0.1 eV lower in 11 of 46 repeated cases (by up to 1.33 eV). Those repeats were made without any deeper search. On halides, slabs with 1.5 to 2.1 times the atoms changed 12 cases' energies by 0.076 eV on average (2.1% of their mean size), and by at most 0.22. VASP, on the same structures and where it found the same total moments, changed 26 cases' energies by 0.035 eV on average (1.3% of their mean size), and by at most 0.18. A finer k-mesh changed 24 cases' energies by 0.007 eV on average (0.2% of their mean size), and by at most 0.08.", "With two or more ligands on the atom, one search alone can miss a far lower form. ", "Molecules and crystals passed our check of the changes between like cases, against measured or tabulated enthalpies, which include the vibrations that these energies lack. r²SCAN+rVV10's mean errors, with their shares of the enthalpies' mean size, were 0.17 eV (5%) for 19 sublimations of halides, 0.10 eV (9%) for 13 gaseous dimers and adducts, 0.31 eV (33%) for 9 gas reactions that each exchange two to four F for Cl (half of it from InF₃ alone) and 0.33 eV (35%) for 4 reactions that form gaseous acetylacetonates. In the first two groups its values mostly lie above the enthalpies. On r²SCAN+rVV10's structures the four shares were 4, 8, 50 and 52% in HSE06-D3(BJ); 11, 10, 39 and 46% in rev-vdW-DF2; 43, 42, 41 and 53% in RPBE; 4, 5, 35 and 24% in ωB97M-V.", "Energies are electronic ones, extrapolated to no smearing, with no zero-point, thermal or entropy terms and no spin–orbit coupling. They hold for this slab and coverage, and the slab's size wasn't varied for this case.", "These are differences between minima. No barrier was calculated, nor any decomposition of the ligands, and each gas is the one written molecule, though some would condense or form larger ones."], "values": [{"quantity": "energy to take up the last ligand", "definition": "[the starting surface] + PEt₃ → [the surface with 1 PEt₃ on its La atom]", "eV": {"r²SCAN+rVV10": -1.11, "HSE06-D3(BJ)": -1.27, "rev-vdW-DF2": -0.94, "RPBE": 0.1, "ωB97M-V": -1.12}, "agreement": "The 4 methods with dispersion agree on the sign, and span 0.33 eV, or 30% of r²SCAN+rVV10's value. RPBE, without dispersion, has the opposite sign to r²SCAN+rVV10."}, {"quantity": "energy for the atom to leave with its ligands", "definition": "[the surface with 1 PEt₃ on its La atom] → [the surface without its La atom and 3 F] + LaF₃(PEt₃)", "eV": {"r²SCAN+rVV10": 6.44, "HSE06-D3(BJ)": 6.08, "rev-vdW-DF2": 5.35, "RPBE": 2.24, "ωB97M-V": 6.65}, "agreement": "The 4 methods with dispersion agree on the sign, and span 1.30 eV, or 20% of r²SCAN+rVV10's value. RPBE, without dispersion, has the same sign as r²SCAN+rVV10."}, {"quantity": "energy for the atom to leave as its plain halide", "definition": "[the starting surface] → [the surface without its La atom and 3 F] + LaF₃", "eV": {"r²SCAN+rVV10": 6.3, "HSE06-D3(BJ)": 5.88, "rev-vdW-DF2": 5.32, "RPBE": 3.04, "ωB97M-V": 6.5}, "agreement": "The 4 methods with dispersion agree on the sign, and span 1.18 eV, or 19% of r²SCAN+rVV10's value. RPBE, without dispersion, has the same sign as r²SCAN+rVV10."}, {"quantity": "energy of the whole removal from this site", "definition": "[the starting surface] + PEt₃ → [the surface without its La atom and 3 F] + LaF₃(PEt₃)", "eV": {"r²SCAN+rVV10": 5.33, "HSE06-D3(BJ)": 4.81, "rev-vdW-DF2": 4.41, "RPBE": 2.34, "ωB97M-V": 5.53}, "agreement": "The 4 methods with dispersion agree on the sign, and span 1.12 eV, or 21% of r²SCAN+rVV10's value. RPBE, without dispersion, has the same sign as r²SCAN+rVV10."}, {"quantity": "energy of the whole removal from the bulk crystal", "definition": "[one La atom's share of the bulk crystal] + PEt₃ → LaF₃(PEt₃)", "eV": {"r²SCAN+rVV10": 3.6, "HSE06-D3(BJ)": 3.34, "rev-vdW-DF2": 3.02, "RPBE": 1.68, "ωB97M-V": 3.77}, "agreement": "The 4 methods with dispersion agree on the sign, and span 0.75 eV, or 21% of r²SCAN+rVV10's value. RPBE, without dispersion, has the same sign as r²SCAN+rVV10."}], "states": {"about": "All of these are r²SCAN+rVV10's, unless a key names another method. An atom's number is its place in the cell, and a bonded neighbour is any atom within about 1.3 times the sum of the covalent radii. A slab's gap and edges are those of the whole thin slab at its k-points, surface states and underside included, so they aren't the material's own. Where a molecule has no bound empty level, its LUMO is a state of its box. The dipole is the whole cell's, and is positive where its positive end is on top. Numbers differ from state to state. Positions are those of the reacting atom, its ligands and their bonded neighbours, or of the atoms around a vacancy, with the vacuum along +z.", "each": [{"state": "the starting surface", "formula": "La₂₇F₈₁", "bonded_neighbours_Å": {"La27": "9 F at 2.37 to 2.97"}, "bonds_that_tie_it_to_the_surface_Å": {"La27": [2.37, 2.41, 2.42, 2.43, 2.48, 2.49, 2.51, 2.59, 2.97]}, "bader_charges_e": {"La27": 2.39}, "gap_eV": {"r²SCAN+rVV10": 6.93, "HSE06-D3(BJ)": 9.03}, "band_edges_from_the_vacuum_eV": {"r²SCAN+rVV10": {"highest_filled": -8.97, "lowest_empty": -2.04}, "HSE06-D3(BJ)": {"highest_filled": -10.04, "lowest_empty": -1.01}}, "dipole_e_Å": 0.01, "positions_Å": "La27 4.07 2.27 14.47; F65 6.55 1.16 13.26; F75 4.26 2.13 12.07; F83 3.93 4.47 13.26; F84 1.91 1.52 13.26; F85 4.13 0.00 13.67; F86 2.06 3.58 15.10; F87 6.19 3.58 14.66; F98 5.65 0.96 15.67; F99 2.54 0.83 15.67"}, {"state": "the surface with 1 PEt₃ on its La atom", "formula": "La₂₇PC₆H₁₅F₈₁", "other_starts_relaxed_by_dft_lie_higher_by_eV": [0.03, 0.12], "bonded_neighbours_Å": {"La27": "9 F at 2.42 to 2.92, P109 3.18"}, "bonds_that_tie_it_to_the_surface_Å": {"La27": [2.42, 2.42, 2.45, 2.49, 2.49, 2.49, 2.55, 2.73, 2.92]}, "ligands'_bonds_to_metal_atoms_Å": ["PEt₃: P109–La27 3.18"], "rise_from_its_starting_place_Å": 0.07, "bader_charges_e": {"La27": 2.35, "P109": 1.56, "sum over the ligands": 0.12}, "gap_eV": {"r²SCAN+rVV10": 4.22, "HSE06-D3(BJ)": 5.56}, "band_edges_from_the_vacuum_eV": {"r²SCAN+rVV10": {"highest_filled": -5.69, "lowest_empty": -1.47}, "HSE06-D3(BJ)": {"highest_filled": -6.23, "lowest_empty": -0.67}}, "dipole_e_Å": 0.42, "positions_Å": "La27 4.10 2.28 14.55; F65 6.51 1.24 13.27; F75 4.21 2.11 12.06; F83 4.05 4.49 13.29; F84 1.85 1.41 13.28; F85 4.14 0.01 13.70; F86 2.04 3.59 14.96; F87 6.21 3.59 14.79; F98 5.71 0.89 15.71; F99 2.55 0.78 15.70; P109 3.87 2.92 17.65; C110 4.05 1.37 18.63; C111 3.91 1.48 20.14; C112 4.99 4.11 18.50; C113 6.47 3.76 18.32; C114 2.22 3.57 18.16; C115 1.08 2.57 17.97; H116 3.32 0.67 18.21; H117 5.03 0.95 18.35; H118 2.95 1.91 20.43; H119 3.98 0.49 20.61; H120 4.70 2.10 20.57; H121 4.77 5.08 18.05; H122 4.73 4.17 19.56; H123 6.74 3.74 17.27; H124 7.10 4.50 18.81; H125 6.71 2.79 18.75; H126 2.26 3.91 19.19; H127 2.05 4.45 17.54; H128 1.21 2.00 17.05; H129 0.11 3.07 17.96; H130 1.07 1.82 18.77"}, {"state": "PEt₃", "formula": "PC₆H₁₅", "other_starts_relaxed_by_dft_lie_higher_by_eV": [0.1], "bader_charges_e": {"P1": 1.51}}, {"state": "the surface without its La atom and 3 F", "formula": "La₂₆F₇₈", "other_starts_relaxed_by_dft_lie_higher_by_eV": [0.05, 0.15], "bonded_neighbours_Å": {"F82": "La15 2.37, La26 2.47, La14 2.67", "F73": "La25 2.37, La26 2.58, La24 2.66", "F81": "La5 2.45, La24 2.46, La22 2.61", "F94": "La7 2.43, La19 2.55, La25 2.61", "F84": "La19 2.33, La22 2.37", "F83": "La7 2.31, La14 2.42", "F95": "La14 2.32, La15 2.37", "La15": "8 F at 2.37 to 2.96"}, "gap_eV": {"r²SCAN+rVV10": 6.39, "HSE06-D3(BJ)": 8.53}, "dipole_e_Å": 0.2, "positions_Å": "La15 0.14 2.26 14.46; F73 4.30 2.24 11.92; F81 4.04 4.77 13.41; F82 2.01 1.29 13.35; F83 4.10 -0.75 15.29; F84 -5.83 3.83 15.07; F94 6.53 1.07 13.49; F95 1.17 0.60 15.81"}, {"state": "LaF₃(PEt₃)", "formula": "LaPC₆H₁₅F₃", "other_starts_relaxed_by_dft_lie_higher_by_eV": [0.1], "bonded_neighbours_Å": {"La1": "F3 2.13, F4 2.14, F2 2.14, P5 3.19"}, "bader_charges_e": {"La1": 2.2, "F2": -0.77, "F3": -0.77, "F4": -0.77, "P5": 1.5}, "homo_lumo_gap_eV": {"r²SCAN+rVV10": 5.5, "HSE06-D3(BJ)": 6.3}, "positions_Å": "La1 8.41 11.95 10.55; F2 9.76 11.20 12.03; F3 6.33 11.85 11.00; F4 9.08 13.60 9.38; P5 9.29 9.65 8.53; C6 10.81 8.87 9.21; C7 10.56 8.14 10.53; C8 8.19 8.23 8.14; C9 8.80 7.08 7.34; C10 9.84 10.26 6.88; C11 10.74 11.49 6.99; H12 11.54 9.67 9.36; H13 11.24 8.20 8.45; H14 11.49 7.71 10.90; H15 10.18 8.82 11.29; H16 9.85 7.32 10.40; H17 7.79 7.87 9.09; H18 7.33 8.66 7.61; H19 9.18 7.42 6.38; H20 8.05 6.31 7.15; H21 9.62 6.61 7.88; H22 10.34 9.45 6.35; H23 8.93 10.50 6.32; H24 10.25 12.31 7.51; H25 11.67 11.26 7.51; H26 11.01 11.84 5.99"}, {"state": "LaF₃", "formula": "LaF₃", "bonded_neighbours_Å": {"La1": "F2 2.10, F3 2.10, F4 2.10"}, "bader_charges_e": {"La1": 2.24, "F4": -0.75}}]}, "run_times": ["r²SCAN+rVV10 relaxation in our DFT code, with the learned potential PET-MAD choosing the steps, 10 runs (104 to 130 atoms): 36 to 250 s each on 16 vCPUs (AMD EPYC, Intel Xeon).", "r²SCAN+rVV10 single point in our DFT code, with a search for lower electronic states, 10 runs (104 to 130 atoms): 54 to 177 s each on 16 vCPUs (AMD EPYC, AMD EPYC 9755, Intel Xeon 6975P-C).", "search for low forms with the learned potential PET-MAD and D3(BJ), 5 runs (104 to 130 atoms): 1,548 to 3,701 s each on 16 vCPUs (AMD EPYC, Intel Xeon).", "search for low forms with the learned potential PET-MAD and D3(BJ) (108 atoms): 1,878 s on 32 vCPUs (AMD EPYC).", "rev-vdW-DF2 single point in our DFT code, with a search for lower electronic states, 4 runs (104 to 130 atoms): 42 to 194 s each on 16 vCPUs (AMD EPYC, Intel Xeon).", "RPBE single point in our DFT code, with a search for lower electronic states, 4 runs (104 to 130 atoms): 34 to 100 s each on 16 vCPUs (AMD EPYC).", "HSE06-D3(BJ) single point in our DFT code, with a search for lower electronic states, 3 runs (104 to 130 atoms): 15 to 18 s each on one H100.", "ωB97M-V single point in our DFT code, with a search for lower electronic states, 3 runs (104 to 108 atoms): 33 to 36 s each on one H200.", "ωB97M-V single point in our DFT code, with a search for lower electronic states (130 atoms): 48 s on one H100.", "search for a molecule's low forms with the learned potential OrbMol-v2, 3 runs (4 to 26 atoms): 17 to 132 s each on 8 vCPUs (AMD EPYC, Intel Xeon).", "r²SCAN+rVV10 relaxation of a molecule in our DFT code, with the learned potential OrbMol-v2 choosing the steps, 5 runs (4 to 26 atoms): 30 to 108 s each on 16 vCPUs (AMD EPYC, Intel Xeon).", "r²SCAN+rVV10 single point of a molecule in our DFT code, with a search for lower electronic states, 3 runs (4 to 22 atoms): 30 to 63 s each on 8 vCPUs (AMD EPYC).", "rev-vdW-DF2 single point of a molecule in our DFT code, with a search for lower electronic states, 2 runs (4 to 22 atoms): 22 to 40 s each on 8 vCPUs (AMD EPYC).", "RPBE single point of a molecule in our DFT code, with a search for lower electronic states, 2 runs (4 to 22 atoms): 13 to 18 s each on 8 vCPUs (AMD EPYC).", "HSE06-D3(BJ) single point of a molecule in our DFT code, with a search for lower electronic states (22 atoms): 15 s on one H200.", "ωB97M-V single point of a molecule in our DFT code, with a search for lower electronic states (22 atoms): 21 s on one H200.", "r²SCAN+rVV10 single point of a molecule in our DFT code, with a search for lower electronic states, 2 runs (26 atoms): 85 to 208 s each on 16 vCPUs (Intel Xeon).", "rev-vdW-DF2 single point of a molecule in our DFT code, with a search for lower electronic states (26 atoms): 38 s on 16 vCPUs (AMD EPYC).", "RPBE single point of a molecule in our DFT code, with a search for lower electronic states (26 atoms): 34 s on 16 vCPUs (AMD EPYC 9755).", "HSE06-D3(BJ) single point of a molecule in our DFT code, with a search for lower electronic states (26 atoms): 13 s on one H100.", "ωB97M-V single point of a molecule in our DFT code, with a search for lower electronic states (26 atoms): 28 s on one H100.", "HSE06-D3(BJ) single point of a molecule in our DFT code, with a search for lower electronic states (4 atoms): 27 s on 8 vCPUs (AMD EPYC).", "ωB97M-V single point of a molecule in our DFT code, with a search for lower electronic states (4 atoms): 84 s on 8 vCPUs (AMD EPYC).", "HSE06-D3(BJ) single point in our DFT code, with a search for lower electronic states (104 atoms): 16 s on one H200.", "r²SCAN+rVV10 single point of the bulk crystal in our DFT code, with a search for lower electronic states (24 atoms): 11 s on 16 vCPUs (AMD EPYC).", "rev-vdW-DF2 single point of the bulk crystal in our DFT code, with a search for lower electronic states (24 atoms): 9 s on 16 vCPUs (AMD EPYC).", "RPBE single point of the bulk crystal in our DFT code, with a search for lower electronic states (24 atoms): 9 s on 16 vCPUs (AMD EPYC).", "HSE06-D3(BJ) single point of the bulk crystal in our DFT code, with a search for lower electronic states (24 atoms): 364 s on 16 vCPUs (AMD EPYC).", "ωB97M-V single point of the bulk crystal in our DFT code, with a search for lower electronic states (24 atoms): 36 s on one H200."]}